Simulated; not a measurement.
{"formula": "CaSiO3", "space_group": "P-1", "property": "point defect", "of": {"defect": "P on Si's site", "site": ["Si", "2i", 0.2308, 0.1119, 0.3149]}, "method": {"name": "r²SCAN supercell at one k-point, searched from several starting structures in PBEsol, corrected for its size, and set against HSE06's band edges", "program": "VASP 6.6.1, with our DFT code for the band edges and the permittivity, and pydefect 0.10.1 for the correction", "known_error": "Twenty donors' levels were 0.15 eV from measured ones on average, but the seven deeper than 0.1 eV were 0.4 off and the worst 1.4; formation energies were 0.5 eV off for Schottky and Frenkel pairs, nearly all in halides, and a like calculation of neutral oxygen vacancies was 0.8 eV off."}, "notes": ["The remaining notes are on the crystal's structure and ground state.", "The gap in r²SCAN is typically 20 to 30% too narrow, by our tests."], "caution": "Some of these results are doubtful; see the notes after them.", "structure": {"cell": {"a": 7.075, "b": 7.32, "c": 7.925, "alpha": 103.42, "beta": 95.33, "gamma": 90.05}, "sites": [["Ca", "2i", 0.0289, 0.2509, 0.0054], ["Ca", "2i", 0.2602, 0.9235, 0.6996], ["Ca", "2i", 0.2633, 0.4293, 0.7039], ["Si", "2i", 0.2302, 0.5462, 0.3152], ["Si", "2i", 0.2308, 0.1119, 0.3149], ["Si", "2i", 0.4434, 0.7763, 0.103], ["O", "2i", 0.0346, 0.5634, 0.1983], ["O", "2i", 0.0357, 0.036, 0.1963], ["O", "2i", 0.2348, 0.1266, 0.5183], ["O", "2i", 0.2358, 0.6328, 0.5199], ["O", "2i", 0.2724, 0.3208, 0.2801], ["O", "2i", 0.2998, 0.731, 0.9288], ["O", "2i", 0.3298, 0.2267, 0.9021], ["O", "2i", 0.4063, 0.6293, 0.2296], ["O", "2i", 0.4075, 0.9877, 0.2273]], "relaxed_in": "r²SCAN", "starting_structure": "a measured one from the Crystallography Open Database"}, "values": {"host_band_gap_eV": 6.66, "stable_charges": null, "transition_levels": [{"charges": "+1/0", "above_valence_band_eV": null, "below_conduction_band_eV": null}, {"charges": "0/-1", "above_valence_band_eV": null, "below_conduction_band_eV": null}], "formation_energy_with_fermi_level_at_valence_band_top_eV": {"+1": -3.15, "0": null, "-1": 7.12}, "formation_energy_with_fermi_level_in_mid_gap_eV": 0.18, "growth_for_these_energies": {"favours_the_defect": "most", "chemical_potentials_from_elements_at_0_K_eV": {"P": 0.0, "Si": -1.53}, "in_equilibrium_with": ["elemental P", "solid SiO₂ from the Materials Project", "solid Ca₃(PO₄)₂ from the Materials Project"]}, "unpaired_electrons": {"+1": 0, "0": 1, "-1": 0}}, "ground_state": {"method": "r²SCAN", "program": "our DFT code", "energy_above_hull_meV_per_atom": 0, "magnetic_order": "none"}, "notes_on_the_results": {"notes": ["Charges from +1 to −1 were calculated, in a supercell of 60 atoms whose images lie 9.5 Å apart. There, at one mean-value k-point, away from Γ, VASP relaxed 14 defect structures with PBEsol, and then, with r²SCAN, the best at each charge that the defect held. A relaxation stops, often at its first step in the second functional, once it is predicted to gain under 4 meV more in the first or 8 meV in the second, and that gain is counted. One that runs out of steps may have up to 50 meV left. The size correction (after Kumagai and Oba) uses a static permittivity of 6.8 to 7.3 by axis. Of three sites it is on the one that is lowest at a charge of +1, by 0.11 and 0.12 eV in PBEsol. Its other charges were started only there, and on another site its levels may differ.", "Aligned by the mean electrostatic potential, HSE06's valence-band top lies 0.80 eV below r²SCAN's, and its conduction-band bottom 0.30 eV above r²SCAN's, whose gap is 5.56 eV with the supercell's settings. Unless it is said below, a deep level stays put while those edges move, so its depth changes by that edge's shift.", "At a charge of +1, it has 4 O at 1.50 to 1.57 Å, where Si had 4 O at 1.59 to 1.66 Å. At a charge of −1, it has 3 O at 1.54 to 1.68 Å, where Si had 4 O at 1.59 to 1.66 Å (of which 1 O is now 2.96 Å away), and lies 1.3 Å off the site. At a charge of 0 the defect has the localised electron. 32% of its orbital is on one P, with 58% in all on three O nearby. The P's 4 bonds to O, of 1.50 to 1.57 Å, lengthen by between 0.05 and 0.31 Å. The P moves 0.26 Å relative to those neighbours.", "The following capture's numbers are only for information, and aren't settled, since the energy of one of its two charges isn't. At a charge of 0 the defect can capture a hole from the valence-band top, which frees 5.13 eV. The atoms then move, by 3.6 amu^½ Å in mass-weighted distance, and give 3.59 eV to phonons, so the emission peaks at 1.55 eV. Of that relaxation, 0.49 eV is the correction for the cell's size, mostly for the ions' polarisation beyond it. The motion and its forces are only those within the cell. By the forces that set off that motion, the phonons' mean energy is 60 meV, and so the Huang–Rhys factor is 60. That makes the band 1.09 eV wide at half its height in the cold, and 1.20 eV at 300 K. The two states' parabolas cross 0.17 eV up, which is the classical barrier to capture without light. Any error in HSE06's gap passes into these energies.", "At a charge of 0 the electron is loosely trapped. In our tests such ones came out up to 1.1 eV deeper than in HSE06, so that charge's energy and levels aren't settled.", "These numbers aren't settled, and are only for information. The charges that came out stable are +1, 0 and −1. With the Fermi level at the valence-band top, the formation energy came out at 1.98 eV at a charge of 0. A localised carrier's energy is from an orbital of the distorted cell without it, and moves with its band edge from r²SCAN to HSE06. Counted from the valence-band top, the runs put the level (+1/0) at 5.13 eV and the level (0/−1) at 5.14 eV.", "O₂ is taken as no richer than at 1000 K and 1 bar, and all else is at 0 K. With the Fermi level less than 3.15 eV above the valence-band top its energy is below zero, so it would form until it had pushed the Fermi level back.", "Only the nearest neighbours are listed, so longer bonds may be left out. HSE06 often makes so wide a gap too narrow, by a few tenths of an eV or, in the widest, by over 2 eV, so levels may lie further from one edge or both than is given, and one just inside the true gap may be missed. The edges' error also passes into the formation energies of charged states, and of those with a shallow or localised carrier."]}, "run_times": {"this_property": ["Our DFT code, r²SCAN single point (30 atoms, 24 k-points): 17 s on 4 vCPUs (AMD EPYC).", "Our DFT code, HSE06 single point with band energies (30 atoms, 18 k-points, bands at 1 k-point): 2.3 min on 16 vCPUs (AMD EPYC).", "Our DFT code, r²SCAN single point with band energies (30 atoms, 48 k-points, bands at 4 k-points): 10 s on 16 vCPUs (AMD EPYC).", "Our DFT code, r²SCAN DFPT Γ-point phonons, permittivity and Born charges with their ground state (30 atoms, 24 k-points, further k-points of its own for the field's response): 79 s on 16 vCPUs (Intel Xeon).", "pydefect, finite-size charge corrections, 18 runs: 2 to 4 s each on 4 vCPUs (AMD EPYC), summing to 54 s.", "Its runs, timed or not, include those on the perfect crystal, and any on an element, but not those behind its hull of competing phases."]}}